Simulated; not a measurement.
{"formula": "KLiSO4", "space_group": "P31c", "property": "Seebeck coefficient against doping and temperature", "of": {"carriers": "holes"}, "method": {"name": "Boltzmann equation at a constant relaxation time, on HSE06's bands with spin–orbit coupling, as our own script fitted them to its levels and r²SCAN's", "program": "The DFT code and BoltzTraP2 26.3.1", "known_error": "In our only tests with gaps over 1 eV in r²SCAN, on three oxides and TiCoSb, whose gaps reach 2.2 eV, it fell short of all 14 measured coefficients, typically by a third. Our checks add no k-points between the lines that a note describes, so a value can occasionally be off by several times what they show, above all where many bands cross near an edge, as in a supercell."}, "notes": ["Each mass is that of one parabolic band with as many holes and the same conductivity or Seebeck coefficient.", "The values without an axis are for grains of all orientations side by side.", "While one sign of carrier conducts, the coefficient depends on how the relaxation time changes with energy, and not on its length. The second set of values has scattering in proportion to the density of states, which in doped crystals missed measurements by more, nearly always falling short, and sometimes had the wrong sign.", "Doping only moves the Fermi level in the static crystal's bands, which is crude at 10²¹ per cm³. Phonon drag and polarons are left out, and whether the crystal can be so doped or so heated isn't calculated.", "The remaining notes are on the crystal's structure and ground state.", "The gap in r²SCAN is typically 20 to 30% too narrow, by our tests."], "caution": "Some of these results are doubtful; see the notes after them.", "values": {"net_doping_per_cm3": [1e+18, 1e+19, 1e+20, 1e+21], "seebeck_coefficient_microvolt_per_K": {"300 K": [758, 559, 363, 180], "600 K": [831, 632, 434, 237], "900 K": [864, 665, 467, 268]}, "seebeck_coefficient_with_scattering_by_density_of_states_microvolt_per_K": {"300 K": [679, 481, 287, 120], "600 K": [785, 586, 389, 198], "900 K": [831, 633, 435, 238]}, "seebeck_coefficient_by_axis_microvolt_per_K": {"a": {"300 K": [739, 541, 344, 159], "600 K": [818, 619, 421, 226], "900 K": [862, 663, 465, 268]}, "c": {"300 K": [767, 568, 372, 189], "600 K": [836, 638, 439, 242], "900 K": [864, 666, 467, 268]}}, "conductivity_over_relaxation_time_1e18_per_ohm_m_s": {"300 K": [0.0061, 0.06, 0.6, 5.6], "600 K": [0.0044, 0.044, 0.44, 4.2], "900 K": [0.0033, 0.033, 0.32, 3.1]}, "conductivity_over_relaxation_time_by_axis_1e18_per_ohm_m_s": {"a": {"300 K": [0.003, 0.03, 0.29, 2.6], "600 K": [0.0019, 0.019, 0.19, 1.7], "900 K": [0.0013, 0.013, 0.13, 1.3]}, "c": {"300 K": [0.012, 0.12, 1.2, 12], "600 K": [0.0095, 0.095, 0.95, 9.1], "900 K": [0.0071, 0.071, 0.71, 6.8]}}, "fermi_level_below_the_valence_band_top_eV": {"300 K": [-0.16, -0.1, -0.04, 0.03], "600 K": [-0.38, -0.26, -0.14, -0.02], "900 K": [-0.63, -0.45, -0.27, -0.09]}, "conductivity_mass_in_electron_masses": {"300 K": [4.7, 4.7, 4.7, 5.0], "600 K": [6.4, 6.4, 6.4, 6.7], "900 K": [8.6, 8.6, 8.7, 9.1]}, "seebeck_mass_in_electron_masses": {"300 K": [7.7, 7.7, 7.8, 8.0], "600 K": [6.8, 6.8, 6.8, 6.6], "900 K": [5.8, 5.8, 5.8, 5.7]}, "highest_power_factor_over_relaxation_time_1e10_W_per_m_K2_s": {"300 K": 18, "600 K": 24, "900 K": 22}, "doping_at_that_power_factor_per_cm3": {"300 K": 1e+21, "600 K": 1e+21, "900 K": 1e+21}, "seebeck_coefficient_at_that_power_factor_microvolt_per_K": {"300 K": 180, "600 K": 237, "900 K": 268}, "gap_of_these_bands_eV": 7.26}, "structure": {"cell": {"a": 5.11, "c": 8.706}, "sites": [["K", "2a", 0, 0, 0], ["Li", "2b", "1/3", "2/3", 0.1872], ["S", "2b", "1/3", "2/3", 0.7984], ["O", "2b", "1/3", "2/3", 0.9685], ["O", "6c", 0.0575, 0.3945, 0.7432]], "relaxed_in": "r²SCAN", "starting_structure": "a calculated one from the Materials Project"}, "ground_state": {"method": "r²SCAN", "program": "dft", "energy_above_hull_meV_per_atom": 0, "magnetic_order": "none"}, "notes_on_the_results": {"notes": ["The bands are r²SCAN's, corrected by a fit to HSE06's own levels at 39 k-points. Near the edges the fit misses a point that is left out of it by about 1 meV, on average.", "The bands have a gap of 7.26 eV, against a gap of 6.10 eV in r²SCAN with spin–orbit coupling.", "Within 0.3 eV of their top, the valence bands have maxima at Γ (one valley, shared by 2 bands), at a point near k = (0.33, 0.33, 0.29) (2 valleys, in one spin–orbit branch, 0.24 eV lower), at a point near k = (0.67, −0.33, 0.04) (2 valleys, in one spin–orbit branch, 0.24 eV lower), at A (one valley, shared by 2 bands, 0.24 eV lower) and further off at other points. Here k is in the reciprocal axes of the conventional cell. Valleys with a barrier of under 15 meV between them count as one. Where the coupling parts the spins, a valley that is named for a point may lie beside it. Where two bands cross, the interpolation can make the crossing look like a valley.", "The sums count the calculated bands' states within 1.2 eV of the band edges, with BoltzTraP2's limit on the Fermi function's argument (fd._FD_XMAX) set to 60. For the second set, our script finds the mean squared velocity at each energy in bins of 0.005 meV, on up to eight randomly shifted k-meshes.", "BoltzTraP2 interpolated the bands from 217 k-points that symmetry leaves distinct, and misses further points near the edges by about 1 meV. The crystal's lattice planes lie up to 8.7 Å apart, so each k-point near a band edge was put on a line of 20 across the zone, at right angles to those planes. As a check, the sums were repeated with lines of half as many, and with a Fourier series that is smoother from one line to the next, each time with other random shifts. That changes the given tables of Seebeck coefficients and conductivities by 3% or less, with a coefficient's size taken as at least 86 μV/K and at most 500.", "The highest power factor is sought among the dopings of 10¹⁷ to 10²¹ per cm³ that give the coefficient the carriers' own sign, and leave the Fermi level within 0.5 eV of the gap. At 300, 600 and 900 K it is still rising at one of those limits."]}, "run_times": {"this_property": ["r²SCAN+SOC single point with band energies, 3 runs (14 atoms, 48 k-points): from 10 s (bands at 8 k-points) to 17 s (bands at 40 k-points) on 16 vCPUs (AMD EPYC), summing to 41 s.", "Gaussian-process model of a hybrid's correction to the bands, 3 runs: 1 s each on 4 vCPUs (Intel Xeon), summing to 3 s.", "HSE06+SOC single point with band energies, 2 runs (14 atoms, 32 k-points, light settings): 1.8 min (bands at 13 k-points) and 2.8 min (bands at 18 k-points) on 16 vCPUs (AMD EPYC).", "r²SCAN+SOC single point with band energies (14 atoms, 48 k-points, bands at 168 k-points): 56 s on 16 vCPUs (Intel Xeon).", "BoltzTraP2, band interpolation and Boltzmann transport, 3 runs (14 atoms, 16 bands): from 28 s to 35 s (both of those: 217 irreducible k-points) on 4 vCPUs (AMD EPYC), summing to 95 s.", "BoltzTraP2, band interpolation and search for valleys (14 atoms, 16 bands, 55 irreducible k-points): 3 s on 4 vCPUs (AMD EPYC).", "Together these used 1.8 vCPU-hours."]}}